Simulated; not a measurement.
{"series": "Core levels after adsorption of the hydrides of Ge, As, Se and Br on hydroxylated monoclinic ZrO₂(-111), with 4.5 bridging OH per nm²", "what_changes": "the element", "about": "These values are gathered from the members' own records, and the series may have further members that aren't given here. A pair of members is compared in the methods that have both. The methods disagree on it if two put it in opposite orders, each by more than any stated margin, and it's otherwise too close to tell if one is within that margin. Signs are counted likewise. A percentage is null where the mean size is within the margin. Agreement between methods doesn't show that they're right.", "quantities": [{"quantity": "shift of the named atom's line from the free molecule's, in eV", "methods_and_checks": ["Plane-wave PAW DFT in VASP 6.6.1, as the difference of total energies with and without a core hole, corrected on a surface for the hole's periodic images. Each functional takes the same structure, which r²SCAN+rVV10 in our DFT code relaxed, mostly from a learned potential's proposal. Each element's binding energies are tied to one measured line, so the functionals' agreement on their size shows little, and it's their changes between members that test them. The runs have a frozen core, and on our test molecules r²SCAN's 2p shifts of Al, Si, P and S were on average 6 to 7% larger than all-electron PySCF's, by up to 0.6 eV, and some metals' were off by as large a share or more. A small shift whose initial- and final-state parts nearly cancel can be off by a larger one. A member with unlike atoms of an element gives the sort that its note names. Unless the quantity names an element, that atom can be of another element from one member to the next, as the one that binds comes first. Outside metals each face has its own zero, its vacuum level, so a change of binding energy between faces includes that of their potentials, and spectra wouldn't show it as it stands. Members can differ in their site and coverage, and their own records have the known errors."], "members": [{"member": "AsH3", "note": "3d5/2 of As in AsH3, bonded to 3 H, and to Zr of the surface; counted from free AsH3's As bonded to 3 H; its sort is unchecked against measurements", "r²SCAN": -0.95, "HSE06": -0.9, "PBEsol": -1.02}, {"member": "HBr", "note": "3d5/2 of Br in HBr, bonded to H, and to Zr of the surface; counted from free HBr's Br bonded to H; its sort is unchecked against measurements", "r²SCAN": -0.97, "HSE06": -0.94, "PBEsol": -1.07}], "agreement": {"margin": 0.1, "all methods": {"on_each_member's_sign": {"agree": 2, "disagree": 0}, "on_each_pair's_order": {"agree": 0, "disagree": 0, "too_close_to_tell": 1}}, "HSE06 against r²SCAN": {"on_each_member's_sign": {"agree": 2, "disagree": 0}, "on_each_pair's_order": {"agree": 0, "disagree": 0, "too_close_to_tell": 1}, "mean_difference": 0.04, "mean_absolute_difference_as_percent_of_the_mean_size": 4.2, "mean_absolute_difference_in_changes_between_members_as_percent_of_their_mean_size": null}, "PBEsol against r²SCAN": {"on_each_member's_sign": {"agree": 2, "disagree": 0}, "on_each_pair's_order": {"agree": 0, "disagree": 0, "too_close_to_tell": 1}, "mean_difference": -0.085, "mean_absolute_difference_as_percent_of_the_mean_size": 8.9, "mean_absolute_difference_in_changes_between_members_as_percent_of_their_mean_size": null}}}, {"quantity": "shift from the substrate's own line, of a surface atom that the species has changed, in eV", "methods_and_checks": ["Plane-wave PAW DFT in VASP 6.6.1, as the difference of total energies with and without a core hole, corrected on a surface for the hole's periodic images. Each functional takes the same structure, which r²SCAN+rVV10 in our DFT code relaxed, mostly from a learned potential's proposal. Each element's binding energies are tied to one measured line, so the functionals' agreement on their size shows little, and it's their changes between members that test them. The runs have a frozen core, and on our test molecules r²SCAN's 2p shifts of Al, Si, P and S were on average 6 to 7% larger than all-electron PySCF's, by up to 0.6 eV, and some metals' were off by as large a share or more. A small shift whose initial- and final-state parts nearly cancel can be off by a larger one. A member with unlike atoms of an element gives the sort that its note names. Unless the quantity names an element, that atom can be of another element from one member to the next, as the one that binds comes first. Outside metals each face has its own zero, its vacuum level, so a change of binding energy between faces includes that of their potentials, and spectra wouldn't show it as it stands. Members can differ in their site and coverage, and their own records have the known errors."], "members": [{"member": "AsH3", "note": "3d5/2 of surface Zr bonded to 6 O, and to As of the species; its sort is unchecked against measurements", "r²SCAN": -0.26, "HSE06": -0.28, "PBEsol": -0.24}, {"member": "HBr", "note": "3d5/2 of surface Zr bonded to 6 O, and to Br of the species; its sort is unchecked against measurements", "r²SCAN": -0.22, "HSE06": -0.23, "PBEsol": -0.2}], "agreement": {"margin": 0.1, "all methods": {"on_each_member's_sign": {"agree": 2, "disagree": 0}, "on_each_pair's_order": {"agree": 0, "disagree": 0, "too_close_to_tell": 1}}, "HSE06 against r²SCAN": {"on_each_member's_sign": {"agree": 2, "disagree": 0}, "on_each_pair's_order": {"agree": 0, "disagree": 0, "too_close_to_tell": 1}, "mean_difference": -0.015, "mean_absolute_difference_as_percent_of_the_mean_size": 6.3, "mean_absolute_difference_in_changes_between_members_as_percent_of_their_mean_size": null}, "PBEsol against r²SCAN": {"on_each_member's_sign": {"agree": 2, "disagree": 0}, "on_each_pair's_order": {"agree": 0, "disagree": 0, "too_close_to_tell": 1}, "mean_difference": 0.02, "mean_absolute_difference_as_percent_of_the_mean_size": 8.3, "mean_absolute_difference_in_changes_between_members_as_percent_of_their_mean_size": null}}}]}